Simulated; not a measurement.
{"formula": "Y8P3NTe4", "space_group": "R-3m", "property": "electric field gradients and quadrupole couplings", "method": {"name": "r²SCAN", "program": "dft", "known_error": "In our tests on 74 crystals, 83 quadrupole couplings of various elements lay typically 10% from the measured ones, and within 25% four times in five, though small ones can be far off."}, "notes": ["The gradients are for atoms at rest. Vzz is the tensor's principal value of largest size. A coupling is the size of eQVzz/h, for the isotope's tabulated quadrupole moment Q (Stone, IAEA, INDC(NDS)-0833, 2021). A site's number counts its element's sites in the structure's order.", "Spin–orbit coupling is left out, which can move the gradients at and beside Te. In our tests it moved some heavy elements' by next to nothing, and Bi's in Bi₂Se₃ by over half."], "caution": "Some of these results are doubtful; see the notes after them.", "structure": {"cell": {"a": 8.084, "c": 21.01}, "sites": [["Y", "6c", 0, 0, 0.2365], ["Y", "18h", 0.1565, 0.8435, 0.5665], ["P", "9d", 0.5, 0, 0.5], ["N", "3b", 0, 0, 0.5], ["Te", "3a", 0, 0, 0], ["Te", "9e", 0.5, 0, 0]], "relaxed_in": "r²SCAN", "starting_structure": "a calculated one from the Alexandria database"}, "values": {"sites": {"Y1": {"Vzz_1e21_V_per_m2": 1.16, "asymmetry": 0.0}, "Y2": {"Vzz_1e21_V_per_m2": 2.34, "asymmetry": 0.24}, "P": {"Vzz_1e21_V_per_m2": -0.76, "asymmetry": 0.85}, "N": {"Vzz_1e21_V_per_m2": 0.09, "asymmetry": 0.0, "Vzz_axis": "along c", "isotope": "14N", "quadrupole_coupling_size_MHz": 0.045, "highest_NQR_line_MHz": 0.034}, "Te1": {"Vzz_1e21_V_per_m2": 5.83, "asymmetry": 0.0}, "Te2": {"Vzz_1e21_V_per_m2": 9.45, "asymmetry": 0.37}}}, "ground_state": {"method": "r²SCAN", "program": "dft", "energy_above_hull_meV_per_atom": 88, "magnetic_order": "none"}, "notes_on_the_results": {"notes": ["By Löwdin's projections, N's p orbital along the axis of Vzz holds 1.42 electrons, and the two across it 1.42 each on average. These counts move charge from anions to cations, so they compare only between sites with like neighbours, and to about 0.03 electron. In our tests an imbalance of under 0.2 electron followed the gradient poorly.", "At Y1, Y2, P, Te1 and Te2, a coarser mesh of k-points may change the gradient by up to a quarter, or by 0.04 × 10²¹ V/m² where it is small.", "Where the asymmetry is near 1, Vzz's sign and axis say little."]}, "run_times": {"this_property": ["r²SCAN single point with electric field gradients, 2 runs (16 atoms): 12 s (6×6×6 k-mesh) and 22 s (8×8×8 k-mesh) on 16 vCPUs (Intel Xeon).", "r²SCAN single point (16 atoms, 700 k-points): 14 s on 16 vCPUs (AMD EPYC).", "Together these used 13 vCPU-minutes."]}}